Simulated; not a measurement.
{"formula": "ZrVSi", "space_group": "P4/nmm", "property": "phonon-limited electrical resistivity", "method": {"name": "An attempt at harmonic phonons and their coupling to the electrons by linear response in r²SCAN, without spin–orbit coupling, and then at the Boltzmann equation, whose result our own script scales to the converged plasma energy", "program": "dft", "known_error": "In our tests it gave 0.35 to 1.6 times the measured resistivities of 37 compounds, and typically 0.85 times."}, "notes": ["The DFT code relaxed the crystal again in r²SCAN, where its volume is the same. Linear response gave its harmonic phonons and their coupling to the electrons, on a mesh that stands for a supercell 11 Å wide. The electrons' smearing of 0.4 eV, with which the phonons were calculated, can hide a weak charge-density wave. For the sums over the Fermi surface, the phonons and their coupling were interpolated onto a much denser mesh."], "caution": "Some of these results are doubtful; see the notes after them.", "structure": {"origin_choice": 2, "cell": {"a": 3.678, "c": 7.233}, "sites": [["Zr", "2c", 0.25, 0.25, 0.3591], ["V", "2a", 0.75, 0.25, 0], ["Si", "2c", 0.25, 0.25, 0.756]], "relaxed_in": "r²SCAN", "starting_structure": "a measured one from the Crystallography Open Database"}, "values": {"resistivity_300K_microohm_cm": null}, "ground_state": {"method": "r²SCAN", "program": "dft", "energy_above_hull_meV_per_atom": 0, "magnetic_order": "antiferromagnetic", "kind_of_order_is_decided_in_this_method": false}, "notes_on_the_results": {"notes": ["No value is given. The ground state has moments, which a run in PBEsol didn't keep, and this calculation is of the crystal without them.", "The run's numbers follow all the same. They may be far off.", "By the Boltzmann equation, phonons give a perfect crystal 18.0 μΩ cm at 300 K, as the inverse of its mean conductivity. It is 14.6 in the plane of a and b, and 33.5 along c.", "Carriers, in r²SCAN: a plasma energy of 3.68 eV, 0.41 states per eV per atom at the Fermi level, and a root mean square speed of 0.45 × 10⁶ m/s. The plasma energy is a root mean square over directions. It is 4.11 in the plane of a and b, and 2.63 along c.", "Scattering: λ = 0.21, and λ_tr = 0.23 with each collision counted by how much it turns the current. Half of λ_tr comes from phonons under 27.0 meV. The lifetime, by Drude's formula, is 20.1 fs.", "In μΩ cm, the resistivity is 1207 λ_tr over the square of the plasma energy in eV, times 0.90 for how fully 300 K excites the phonons, and times 1.00 for the rest: the current favours the states that scatter least, and the bands change within kT of the Fermi level. With only the temperature and the phonons' excitation changed, as in Ziman's formula, it rises by 0.402% per K at 300 K, and falls to 1.7 μΩ cm at 77 K, where that formula errs high. Half of the resistivity at 77 K comes from phonons under 21.6 meV.", "The mean free path, weighted by the current, is 9.72 nm. A square wire 8 nm wide along a, the best of three directions at right angles, would have 32.0 μΩ cm, if its walls scatter every electron diffusely. Wires in other directions may differ: in our two tests on cubic metals, they gave up to 7% more in NiAl, and about twice as much in ReO₃.", "By Drude's formula, the resistivity is scaled from the plasma energy on the Fermi surface's mesh to the converged one. The mean free path isn't scaled, and its change with the mesh isn't given. With an eighth of the points on the mesh for the Fermi surface, the resistivity comes out 4% lower, and changes by up to 4% along single directions, and the wire's differs by 2%. The full mesh's density of states is within 3% of the converged one. The phonons' own mesh wasn't refined. At q = (0.5, 0, 0), q = (0.5, 0, 0.5), q = (0.5, 0.5, 0) and q = (0.5, 0.5, 0.5) in the reciprocal axes of the cell that is given, where a distortion would double the primitive cell, the phonons are merely interpolated, so an instability there could be missed.", "The remaining notes are on the crystal's structure and ground state.", "The magnetic order is undecided, since the lowest states are too close to rank with confidence. Only some starts reach its moments, and DFT often gives such a metal moments that the real one lacks, so this one's may not be real."]}, "run_times": {"this_property": ["r²SCAN single point, 2 runs (6 atoms): 5 s (100 k-points) and 10 s (968 k-points) on 4 vCPUs (AMD EPYC).", "r²SCAN relaxation (6 atoms, 384 k-points, 3 steps): 9 s on 4 vCPUs (AMD EPYC).", "r²SCAN DFPT electron–phonon coupling with its ground state, Boltzmann resistivity and Eliashberg equations (6 atoms, 486 k-points, 18-point q-mesh, 9,216-point fine k- and q-mesh): 29 min on 60 vCPUs (Intel Xeon).", "Together these used 29 vCPU-hours."]}}